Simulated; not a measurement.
{"formula": "Mg3NiAu4", "space_group": "P4/mmm", "property": "Mössbauer parameters", "of": {"nucleus": "197Au"}, "method": {"name": "r²SCAN", "program": "dft", "known_error": "Those of linear gold(I) were 11 to 38% too small, and those of square-planar gold(III) up to 1.9 mm/s off, most of all where the measured one is near zero."}, "notes": ["Spin–orbit coupling is left out, which can move the gradients at and beside Au. In our tests it moved some heavy elements' by next to nothing, and Bi's in Bi₂Se₃ by over half.", "The line was fitted to shifts from −1.47 to +2.45 mm/s, so one outside that range may be further off."], "caution": "Some of these results are doubtful; see the notes after them.", "structure": {"cell": {"a": 3.215, "c": 12.768}, "sites": [["Mg", "1a", 0, 0, 0], ["Mg", "2g", 0, 0, 0.2647], ["Ni", "1b", 0, 0, 0.5], ["Au", "2h", 0.5, 0.5, 0.1314], ["Au", "2h", 0.5, 0.5, 0.3887]], "relaxed_in": "r²SCAN", "starting_structure": "a calculated one from the Alexandria database"}, "values": {"sites": {"Au1": {"isomer_shift_mm_per_s": null, "quadrupole_splitting_mm_per_s": 0.13, "Vzz_1e21_V_per_m2": 1.19, "asymmetry": 0, "Vzz_axis": "along c"}, "Au2": {"isomer_shift_mm_per_s": null, "quadrupole_splitting_mm_per_s": 0.1}}}, "ground_state": {"method": "r²SCAN", "program": "dft", "energy_above_hull_meV_per_atom": 65, "magnetic_order": "none"}, "notes_on_the_results": {"notes": ["The parameters are for atoms at rest. Velocities are for the γ ray of 77.3 keV. The splitting has the sign of eQVzz, for the ground level's tabulated quadrupole moment Q of +547 mb (Stone, IAEA, INDC(NDS)-0833, 2021). A site's number counts its element's sites in the structure's order.", "At Au1 the isomer shift comes out as +4.31 mm/s.", "At Au1, a coarser mesh of k-points changes the quadrupole splitting by 0.02 mm/s.", "At Au2 the isomer shift comes out as +2.91 mm/s.", "At Au2, a coarser mesh of k-points changes the quadrupole splitting by 0.03 mm/s.", "So its gradient, in 10²¹ V/m², isn't given as a value: Vzz = +0.95 along c (towards a neighbouring Au) and η = 0.", "By Löwdin's projections in the DFT code, Au1's d orbitals hold 9.83 electrons, and dxy + dx²−y² − (dxz + dyz)/2 − dz² is 0.00, with z along the axis of Vzz; Au2's d orbitals hold 9.79 electrons, and dxy + dx²−y² − (dxz + dyz)/2 − dz² is +0.01, with z along the axis of Vzz. These counts move charge from anions to cations, so they compare only between sites with like neighbours, and to about 0.03 electron. A positive imbalance makes Vzz more positive, but uneven p orbitals, which aren't counted, often outweigh it.", "The isomer shift is against a source in Pt, from the density at the nucleus by a straight line that is fitted to the measured shifts of 12 sites. It misses those by nearly a fifth of their range, so the shift isn't given as a value."]}, "run_times": {"this_property": ["r²SCAN single point with electric field gradients (8 atoms, 3,240 k-points): 64 s on 4 vCPUs (Intel Xeon).", "r²SCAN single point with electric field gradients on a coarser k-mesh as a check (8 atoms, 1,452 k-points): 43 s on 4 vCPUs (Intel Xeon).", "r²SCAN single point (8 atoms, 676 k-points): 28 s on 4 vCPUs (AMD EPYC).", "Together these used 9.0 vCPU-minutes."]}}